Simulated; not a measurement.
{"reaction": "ZnMe2(py) → ZnMe2 + pyridine", "what": "Loss of py from dimethyl(pyridine)zinc as a neutral molecule, in the gas", "ligands": {"Me": "methyl", "py": "pyridine"}, "about": "Each species is calculated as one uncharged molecule in vacuum, in its lowest form found, whatever its form in a real solid, liquid or vapour. Molecules are chosen to fill series, and some have never been made.", "series": ["Loss of L from ZnMe2L as a neutral molecule, in the gas", "Loss of py from Zn(py)Z2 as a neutral molecule, in the gas"], "method": {"program": "The DFT code, in Gaussian basis sets, with all electrons and scalar relativity (X2C).", "structures": "Shapes, conformers and spins were searched with the learned potential OrbMol-v2. The lowest few of each spin were then relaxed in PBE0-D3(BJ), which also gave the harmonic vibrations. That used x2c-TZVPPall on C and H, and the energies' basis on other atoms.", "energies": "Single points on those structures, each with a search for lower electronic states, in x2c-TZVPPall (quadruple zeta from K on) with added diffuse functions, and with no counterpoise correction. Open shells are unrestricted, and so is a singlet where that lowers it. Each species has the spin that is lowest in ωB97M-V, which is the main method. ωB97M(2) is a double hybrid.", "CCSD(T)": "On restricted Hartree–Fock orbitals, in x2c-TZVPPall, plus MP2's change on going to x2c-QZVPPall with added diffuse functions. Hf to Hg instead have cc-pwCVTZ-PP and cc-pwCVQZ-PP, with core potentials. The valence is correlated, with any shells just under it, and the rest is frozen. It isn't extrapolated to a complete basis.", "thermal_terms": "An ideal gas at 1 bar, of rigid rotors with PBE0-D3(BJ)'s unscaled harmonic vibrations. The entropy of modes under about 100 cm⁻¹ is damped by Grimme's formula. Only one conformer counts, so entropies and free energies of floppy molecules are rough. All the methods share these terms, and the spin–orbit shift.", "charges_and_bond_orders": "Intrinsic charges and spin populations come from the DFT code's own form of intrinsic atomic orbitals, and bond orders are Wiberg–Mayer indices in similar orbitals.", "spin_orbit_coupling": "Only degenerate radicals' first-order lowering is counted, from their PBE0 orbitals, or for a free atom from the DFT code's built-in PBE atom."}, "check_against_measurements": "This reaction counts as unchecked, as the check had too few cases like it. On 25 measured binding enthalpies of neutral ligands (mostly CO on transition metals, and amines and ethers on group 13), ωB97M-V is off by a mean of 13 kJ/mol (12%), and misses the marks that were set beforehand.", "check_of_the_search": "Of 139 random reactions that were searched again, with 2.5 times the effort and other random starts, 0 of 263 species and 2 of 32 saddles came out over 4 kJ/mol lower. The largest fall in a barrier was 41 kJ/mol (13%). The reaction enthalpies moved by a mean of 0.1 kJ/mol (0.04%). That leaves out 1 whose repeat hadn't ended.", "products_less_reactants": {"enthalpy_at_298_K_kJ_per_mol": {"ωB97M-V": 38.6, "PBE0-D3(BJ)": 37.4, "r²SCAN-D4": 39.7, "ωB97M(2)": 40.8, "CCSD(T)": 44.4}, "agreement": "The 5 values agree on its sign. They span 7 kJ/mol, or 18% of ωB97M-V's.", "its_parts_kJ_per_mol": {"ωB97M-V electronic energy": 43.9, "spin–orbit shift": 0.0, "PBE0-D3(BJ) zero-point energy": -4.2, "heating to 298 K": -1.2}, "PBE0-D3(BJ)_entropy_at_298_K_J_per_mol_K": 148, "ωB97M-V_Gibbs_energy_at_1_bar_kJ_per_mol": {"298 K": -6, "500 K": -37, "700 K": -68}, "D3(BJ)_dispersion's_part_of_PBE0's_value_kJ_per_mol": 12.6}, "the_broken_bond_in_PBE0-D3(BJ)": {"ligand": "py", "distances_Å": {"Zn–N": 2.312}, "bond_order": 0.1, "relaxed_force_constant_N_per_m": 26, "ligand's_intrinsic_charge_e": 0.03, "ligand's_Bader_charge_e": 0.06, "electronic_energy_to_part_the_unrelaxed_fragments_kJ_per_mol": 57, "their_relaxation_afterwards_kJ_per_mol": {"the rest": -14, "the ligand": -1}}, "ceilings_on_the_rate": {"method": "A rough ceiling, as no path was searched: the equilibrium constant, times the rate at which the two products would rejoin if every collision of hard spheres 5 Å across did so, and at most kT/h. A barrier to rejoining, a change of spin or the need to line up makes the real rate lower, perhaps by powers of ten. It's the forward rate alone, in the high-pressure limit, so a small molecule at a reactor's pressure can be far slower, and a surface far faster. The rates aren't checked against measurements, and an error of 10 kJ/mol changes one 8-fold at 300 °C. The methods share their entropies, whose error can be tenfold too, and isn't in the spread.", "200 °C": {"log10_of_the_rate_per_s": {"ωB97M-V": 13.0, "PBE0-D3(BJ)": 13.0, "r²SCAN-D4": 13.0, "ωB97M(2)": 13.0, "CCSD(T)": 12.8}, "spread_across_methods_in_powers_of_ten": 0.2, "at the cap that kT/h sets": ["ωB97M-V", "PBE0-D3(BJ)", "r²SCAN-D4", "ωB97M(2)"]}, "300 °C": "In every method it's at the cap that kT/h sets, 10^13.1 per s, so the energies don't limit it.", "400 °C": "In every method it's at the cap that kT/h sets, 10^13.1 per s, so the energies don't limit it."}, "species": [{"species": "ZnMe2(py)", "name": "dimethyl(pyridine)zinc", "formula": "C7H11NZn", "spin": "singlet", "starts_relaxed": {"by the learned potential": 40, "by DFT, until clearly higher": 2}, "in_PBE0-D3(BJ)": {"bonds_to_the_centre": [{"ligand": "Me", "count": 2, "distances_Å": {"Zn–C": 1.955}, "bond_order": 0.52, "relaxed_force_constant_N_per_m": 202, "ligand's_intrinsic_charge_e": -0.63}, {"ligand": "py", "count": 1, "distances_Å": {"Zn–N": 2.312}, "bond_order": 0.1, "relaxed_force_constant_N_per_m": 26, "ligand's_intrinsic_charge_e": 0.03}], "angles_degrees": {"C–Zn–C": [159], "C–Zn–N": [100]}, "centre's_charge_e": {"intrinsic": 1.24, "Bader": 0.88}, "dipole_moment_D": 5.19, "highest_filled_level_eV": -6.37, "orbital_gap_eV": 4.82, "zero_point_energy_kJ_per_mol": 423.1, "entropy_at_298_K_J_per_mol_K": 437, "strongest_harmonic_infrared_bands_[cm⁻¹,km/mol]": [[695, 95], [724, 60], [3021, 56], [3091, 49], [3112, 60]], "atoms_Å": "Zn 0.000 0.000 0.000; C -0.869 1.689 0.462; H -0.480 2.520 -0.136; H -0.720 1.949 1.515; H -1.947 1.651 0.292; C 0.207 -1.845 -0.615; H -0.748 -2.289 -0.906; H 0.634 -2.485 0.164; H 0.868 -1.907 -1.486; C 3.164 -0.376 0.313; C 4.494 -0.110 0.595; C 4.829 1.142 1.084; C 3.824 2.078 1.272; C 2.523 1.722 0.962; N 2.198 0.521 0.492; H 2.849 -1.339 -0.072; H 5.245 -0.871 0.433; H 5.858 1.385 1.316; H 4.040 3.067 1.652; H 1.700 2.417 1.090"}}, {"species": "ZnMe2", "name": "dimethylzinc", "formula": "C2H6Zn", "spin": "singlet", "starts_relaxed": {"by the learned potential": 16, "by DFT, until clearly higher": 1}, "in_PBE0-D3(BJ)": {"bonds_to_the_centre": [{"ligand": "Me", "count": 2, "distances_Å": {"Zn–C": 1.926}, "bond_order": 0.55, "relaxed_force_constant_N_per_m": 230, "ligand's_intrinsic_charge_e": -0.59}], "angles_degrees": {"C–Zn–C": [180]}, "centre's_charge_e": {"intrinsic": 1.17, "Bader": 0.82}, "dipole_moment_D": 0.0, "highest_filled_level_eV": -7.19, "orbital_gap_eV": 6.86, "zero_point_energy_kJ_per_mol": 184.7, "entropy_at_298_K_J_per_mol_K": 304, "strongest_harmonic_infrared_bands_[cm⁻¹,km/mol]": [[620, 48], [718, 102], [1207, 9], [3038, 32], [3121, 50]], "atoms_Å": "Zn 0.000 0.000 0.000; C 0.203 0.789 -1.746; H 0.843 1.673 -1.708; H 0.653 0.083 -2.448; H -0.763 1.095 -2.156; C -0.202 -0.788 1.746; H -1.200 -0.601 2.151; H -0.056 -1.871 1.712; H 0.525 -0.378 2.451"}}, {"species": "pyridine", "name": "pyridine", "formula": "C5H5N", "smiles": "c1ccncc1", "spin": "singlet"}], "run_times": ["search over shapes, conformers and spins, with the learned potential OrbMol-v2, 3 runs (9 to 20 atoms): 12 to 168 s each on 4 vCPUs (AMD EPYC).", "PBE0-D3(BJ) relaxations and vibrations, in the DFT code (20 atoms): 178 s on 8 vCPUs (AMD EPYC).", "single points in four functionals, with PBE0's charges and bond orders, in the DFT code (20 atoms): 119 s on 8 vCPUs (AMD EPYC).", "PBE0-D3(BJ) relaxations and vibrations, in the DFT code, 2 runs (9 to 11 atoms): 23 to 27 s each on 4 vCPUs (AMD EPYC).", "single points in four functionals, with PBE0's charges and bond orders, in the DFT code, 2 runs (9 to 11 atoms): 24 to 44 s each on 4 vCPUs (AMD EPYC).", "CCSD(T) in a triple-zeta basis, and MP2 in a quadruple-zeta one, in the DFT code (20 atoms): 509 s on 32 vCPUs (AMD EPYC).", "CCSD(T) in a triple-zeta basis, and MP2 in a quadruple-zeta one, in the DFT code (9 atoms): 18 s on 8 vCPUs (AMD EPYC).", "CCSD(T) in a triple-zeta basis, and MP2 in a quadruple-zeta one, in the DFT code (11 atoms): 17 s on 16 vCPUs (AMD EPYC).", "PBE0-D3(BJ) single points of the two unrelaxed fragments, in the DFT code (9 atoms): 10 s on 4 vCPUs (AMD EPYC)."]}